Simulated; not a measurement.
{"formula": "TlBaTeBr", "space_group": "R-3m", "property": "electric field gradients and quadrupole couplings", "method": {"name": "r²SCAN+rVV10", "program": "dft", "known_error": "In our tests on 74 crystals, 83 quadrupole couplings of various elements lay typically 10% from the measured ones, and within 25% four times in five, though small ones can be far off."}, "notes": ["The gradients are for atoms at rest. Vzz is the tensor's principal value of largest size. A coupling is the size of eQVzz/h, for the isotope's tabulated quadrupole moment Q (Stone, IAEA, INDC(NDS)-0833, 2021).", "Spin–orbit coupling is left out, which can move the gradients at and beside Tl and Te. In our tests it moved some heavy elements' by next to nothing, and Bi's in Bi₂Se₃ by over half.", "We haven't compared a gradient at Tl with measurement, so the known error doesn't cover it.", "The remaining notes are on the crystal's structure and ground state.", "Without spin–orbit coupling, the gap in r²SCAN+rVV10 of a halide of Tl or Pb is typically about 10% too narrow.", "With spin–orbit coupling a gap in r²SCAN+rVV10 is usually too narrow, so it needn't be nearer the real one than the gap without."], "structure": {"cell": {"a": 5.032, "c": 43.549}, "sites": [["Tl", "6c", 0, 0, 0.1944], ["Ba", "6c", 0, 0, 0.3893], ["Te", "6c", 0, 0, 0.1017], ["Br", "6c", 0, 0, 0.3081]], "relaxed_in": "r²SCAN+rVV10", "starting_structure": "a calculated one from the Alexandria database"}, "values": {"sites": {"Tl": {"Vzz_1e21_V_per_m2": 0.73, "asymmetry": 0.0}, "Ba": {"Vzz_1e21_V_per_m2": 3.24, "asymmetry": 0.0, "isotope": "137Ba", "quadrupole_coupling_size_MHz": 18.5, "highest_NQR_line_MHz": 9.25}, "Te": {"Vzz_1e21_V_per_m2": -6.23, "asymmetry": 0.0}, "Br": {"Vzz_1e21_V_per_m2": 0.21, "asymmetry": 0.0, "Vzz_axis": "along c (towards a neighbouring Ba)", "isotope": "79Br", "quadrupole_coupling_size_MHz": 1.57, "highest_NQR_line_MHz": 0.784}}}, "ground_state": {"method": "r²SCAN+rVV10", "program": "dft", "energy_above_hull_meV_per_atom": 70, "magnetic_order": "none"}, "notes_on_the_results": {"notes": ["By Löwdin's projections, Br's p orbital along the axis of Vzz holds 1.81 electrons, and the two across it 1.81 each on average. These counts move charge from anions to cations, so they compare only between sites with like neighbours, and to about 0.03 electron. In our tests an imbalance of under 0.2 electron followed the gradient poorly."]}, "run_times": {"this_property": ["r²SCAN+rVV10 single point with electric field gradients (8 atoms, 128 k-points): 26 s on 4 vCPUs (Intel Xeon).", "r²SCAN+rVV10 single point (8 atoms, 128 k-points): 32 s on 4 vCPUs (Intel Xeon).", "Together these used 3.9 vCPU-minutes."]}}